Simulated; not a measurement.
{"formula": "YAgMnCl6", "space_group": "P-31c", "property": "magnetic ground state among collinear orders", "method": {"name": "r²SCAN+U+rVV10 (U = 1.7 eV on Mn)", "program": "dft", "known_error": "On oxides and halides with a U in our tests, it told rightly whether a magnet has a net moment or is an antiferromagnet in 158 of 184, missed measured ordered moments by 0.3 μB on average, and gave an order to 10 of 11 that really have none. Its competing phases and elements may have used any of our builds. Put on one zero, their energies agreed within 0.13 meV per atom in nine of ten, but about one magnetic run in fifty ended in another state."}, "notes": ["The moments are spins alone, and a site's is that within a sphere whose radius is about 0.4 of its atom's shortest bond.", "In our tests on five chlorides and bromides, the gap in r²SCAN with a U was up to 1.5 eV too narrow."], "caution": "Some of these results are doubtful; see the notes after them.", "values": {"magnetic_order": "antiferromagnetic", "kind_of_order_is_decided_in_this_method": true, "net_moment_μB_per_formula_unit": 0.0, "site_moments_μB": {"Mn": [4.49, -4.49]}, "list_of_orders": [{"order": "spins opposed in 2/3 of the Mn–Mn pairs at 6.57 Å and 2/3 at 7.04 Å", "energy_meV_per_magnetic_atom": -0.9}, {"order": "the ground state's order (spins opposed in none of the Mn–Mn pairs at 6.57 Å and all at 7.04 Å)", "energy_meV_per_magnetic_atom": -0.9}, {"order": "spins opposed in 2/3 of the Mn–Mn pairs at 6.57 Å and half at 7.04 Å", "energy_meV_per_magnetic_atom": -0.7}, {"order": "spins opposed in 2/3 of the Mn–Mn pairs at 6.57 Å and 1/3 at 7.04 Å", "energy_meV_per_magnetic_atom": -0.5}, {"order": "parallel spins", "energy_meV_per_magnetic_atom": 0}]}, "structure": {"cell": {"a": 6.573, "c": 11.861}, "sites": [["Ag", "2b", 0, 0, 0], ["Y", "2c", "1/3", "2/3", 0.25], ["Mn", "2d", "2/3", "1/3", 0.25], ["Cl", "12i", 0.0116, 0.3543, 0.6276]], "relaxed_in": "r²SCAN+U+rVV10 (U = 1.7 eV on Mn)", "starting_structure": "a calculated one from the Alexandria database"}, "ground_state": {"method": "r²SCAN+U+rVV10", "program": "dft", "energy_above_hull_meV_per_atom": 15}, "notes_on_the_results": {"notes": ["By their coarse meshes of k-points, the list's energies can be several meV off.", "The lowest orders that were compared lie within 1 meV per magnetic atom of each other, so in this method the crystal would order only below about 10 K, if at all, unless other pairs of spins couple more strongly.", "Spins are parallel out to 6.57 Å, and opposed in all of the Mn–Mn pairs at 7.04 Å and in all at 9.63 Å. The spins form alternating (001) layers, 5.9 Å apart. With its spins parallel, the net moment is 5.00 μB per formula unit, which counts the spin outside the spheres too.", "This is the lowest state found from six collinear starts. The list's distances and energies, per Mn, are from rougher runs with fewer k-points, on the structure relaxed from parallel spins. With the full k-points, and relaxed only where that promised a gain, this state lies 0.9 meV per Mn below parallel spins. Relaxing this order promised next to no gain, so its structure is the one to which the parallel start relaxed. The list leaves out further states, from −0.4 up."]}}